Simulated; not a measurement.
{"formula": "Sc5Cl8", "space_group": "C2/m", "property": "magnetic ground state among collinear orders", "method": {"name": "r²SCAN+rVV10", "program": "dft", "known_error": "On oxides and halides that come out as metals without a U in our tests, it told rightly whether a magnet has a net moment or is an antiferromagnet in 25 of 44, and gave moments to 32 of 38 that have no magnetic order. Its competing phases and elements may have used one too. Put on one zero, their energies agreed within 0.13 meV per atom in nine of ten, but about one magnetic run in fifty ended in another state."}, "notes": ["The moments are spins alone, and a site's is that within a sphere whose radius is about 0.4 of its atom's shortest bond.", "A label such as Sc1 counts that element's sites, in the structure's order.", "Without a U, r²SCAN+rVV10 can turn an insulating oxide or halide with moments into a metal.", "r²SCAN+rVV10 can give a metal moments that are too large, or that the real one lacks, and can choose the wrong order."], "caution": "Some of these results are doubtful; see the notes after them.", "values": {"magnetic_order": "antiferromagnetic", "kind_of_order_is_decided_in_this_method": true, "net_moment_μB_per_formula_unit": 0.0, "site_moments_μB": {"Sc1": [0.32, -0.32]}, "list_of_orders_from_another_structure_or_filling": [{"order": "the ground state's order (spins opposed in half of the Sc1–Sc1 pairs at 3.55 Å, 3/4 at 9.31 Å and 1/4 at 9.54 Å)", "energy_meV_per_magnetic_atom": -15.9}, {"order": "spins opposed in none of the Sc1–Sc1 pairs at 3.55 Å, all at 9.31 Å and none at 9.54 Å", "energy_meV_per_magnetic_atom": -0.1}, {"order": "parallel spins", "energy_meV_per_magnetic_atom": 0}, {"order": "spins opposed in none of the Sc1–Sc1 pairs at 3.55 Å, none at 9.31 Å and all at 9.54 Å", "energy_meV_per_magnetic_atom": 1.4}]}, "structure": {"cell": {"a": 18.295, "b": 3.551, "c": 13.207, "beta": 134.86}, "sites": [["Sc", "2a", 0, 0, 0], ["Sc", "4i", 0.1239, 0, 0.6312], ["Sc", "4i", 0.4862, 0, 0.6516], ["Cl", "4i", 0.0278, 0, 0.2198], ["Cl", "4i", 0.3029, 0, 0.4239], ["Cl", "4i", 0.3247, 0, 0.1817], ["Cl", "4i", 0.3638, 0, 0.8867]], "relaxed_in": "r²SCAN+rVV10", "starting_structure": "a calculated one from the Materials Project"}, "ground_state": {"method": "r²SCAN+rVV10", "program": "dft", "energy_above_hull_meV_per_atom": 4}, "notes_on_the_results": {"notes": ["By their coarse meshes of k-points, the list's energies can be several meV off.", "The runs in the list of orders had another structure, spin state or filling of the orbitals than the ground state, so their energies don't measure the coupling of its spins.", "Spins are opposed in half of the Sc1–Sc1 pairs at 3.55 Å.", "This is the lowest state found from seven collinear starts. The list's distances and energies, per magnetic atom, are from rougher runs with fewer k-points, on the structure to which parallel spins first relaxed. With the two compared states relaxed and with the full k-points, this state lies 8.2 meV per magnetic atom below parallel spins. The list leaves out the state without moments, which lies at +4.8. The atoms that count as magnetic here are 1/5 of the Sc.", "Parallel spins gain 22 meV per magnetic atom by a distortion that changes the crystal's symmetry, to which an opposed order led, and the comparison allows for that.", "In its magnetic order, a distortion shifts atoms by up to 0.08 Å, which is averaged out in the structure that is given. Before that averaging, Sc1 has 6 Cl (2 at 2.50, 2 at 2.54 and 2 at 2.57 Å)."]}}